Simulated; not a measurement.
{"material": "amorphous SiO₂/largely crystalline HfO₂ with an oxide layer of 75% Ge and 25% Sr", "family": "dipole layers between amorphous silica and largely crystalline hafnia", "design": {"dopant": "Ge", "codopant": "Sr", "share": 25}, "added_cations_1e14_per_cm2": {"Ge": 5.44, "Sr": 1.81}, "method": "Learned potentials made this structure. NEP89 quenched the two films, and PET-MAD relaxed them, and then, with every mass set to 25 u, melted the middle of the stack at 5000 K, held it at 3200 K for 4.5 ps, cooled it to 1400 K in 9 ps and then to 100 K, and relaxed it. r²SCAN at 500 eV (PAW, Γ point, dipole correction) then relaxed it for up to 12 steps, towards 0.12 eV/Å. Atoms tagged 0 stayed where the potentials put them, and those tagged 2 moved as one body. The undoped stacks' and crystalline oxides' values were calculated beforehand in the DFT code, with the same PAW files. A threshold shift is the vacuum step of a blank, which is the same stack with a layer of HfO₂, less this stack's.", "check_against_measurements": "This method missed its check: for six elements, differences between mean shifts were 0.32 V off, where 0.25 was allowed and predicting no change gives 0.44. That supports a large change's direction, and not its size. The other quantities are unchecked. No measured shift was compared for Ge. Measured with Sr alone, in other stacks: the most negative of five caps of unknown dose (Kirsch et al., Applied Physics Letters, 2008), whose shifts were 0.25 to 0.6 V in size (Sivasubramani et al., VLSI Symposium 2007).", "limits": "There is no silicon channel, gate metal or fixed charge, and the layer was put at the interface by hand. The potentials have no explicit long-range electrostatics. PET-MAD's energies favour large dipoles more than r²SCAN's do, so it probably exaggerates differences between layers. The slab's free faces can set its gap. The melt's height is fixed by an assumed volume for each oxide, which the added thickness mostly repeats.", "note": "This is one small glass. Its step scatters from glass to glass by 0.6 to 1.2 V, depending on the layer, so only the mean of many is a prediction. A state's shares are as the DFT code divides it among the atoms, and another division would give other shares.", "zero_of_the_shifts": "The blank only adds HfO₂ to HfO₂, which should shift nothing, yet its vacuum step lies 0.26 ± 0.05 V from that of the stack with no layer, for an unknown cause. So the zero of these shifts is unsure by about that much, and those from the blank were mostly more negative than the measured ones.", "threshold_shift_of_all_cells_V": {"mean": -0.5, "standard_error": 0.07, "cells": 128, "mean_from_the_stack_with_no_layer": -0.235}, "r2SCAN": {"vacuum_step_hafnia_less_silica_eV": -1.069, "slab_gap_eV": 4.411, "highest_filled_state_shares": {"O": 0.95, "Si": 0.0, "Hf": 0.04, "Sr": 0.0, "Ge": 0.0}, "lowest_empty_state_shares": {"O": 0.43, "Si": 0.01, "Hf": 0.53, "Sr": 0.0, "Ge": 0.03}, "threshold_shift_V": -0.221, "largest_force_left_eV_per_angstrom": 0.119, "dopants": {"Ge": {"effective_coordination_number": 3.95, "oxygen_bond_angstrom": 1.751, "share_of_its_oxygens_on_Si": 0.27, "share_of_its_oxygens_on_Hf": 0.55}, "Sr": {"effective_coordination_number": 4.84, "oxygen_bond_angstrom": 2.577, "share_of_its_oxygens_on_Si": 0.11, "share_of_its_oxygens_on_Hf": 0.67}}, "Si_O_Si_bridges": 44, "oxygens_on_one_Si": 8, "O_O_bonds": 0}, "structure_from_the_learned_potentials": {"cell_angstrom": [10.5, 10.5, 29.0], "elements": "O O O Si O Si Si Si Si O O O Si O O Si O O Si O Si O O Si O Si O Si O Si O O O O O Si O O Si O Si O O O O O O Si O O O O O O O Si O Si Si Si Si O Si O O O O O Si O O O O Hf O Hf Hf O O O O O O O O O Hf Hf O O O Hf O Hf O O O O Hf O Hf O O O Hf O Hf Hf O O O O Hf Hf Hf O Hf Hf O Hf O O O Hf Hf Hf O O O Hf O Hf O O O O O O O O Hf O O O O O O Sr O O O O O Ge Ge O Ge Ge O Sr Ge O Ge O O O", "tags": "1010011110010111110000110000100011111101010100100001000111101011010101002212212212222111212111222221221121112122122111121111221212211121211112221111111111111111111111", "positions_angstrom": [[3.028, 5.233, 10.072], [8.64, 5.703, 7.506], [2.296, 9.828, 9.16], [5.654, 4.928, 6.696], [6.681, 10.021, 8.806], [5.938, 0.928, 9.138], [0.58, 2.661, 10.606], [1.064, 7.333, 11.848], [1.682, 4.866, 9.2], [6.353, 4.644, 8.143], [8.553, 8.902, 7.388], [1.379, 3.049, 11.959], [1.719, 0.686, 8.487], [9.729, 1.878, 10.996], [10.034, 7.711, 11.554], [9.445, 1.003, 12.337], [4.563, 0.737, 10.055], [0.325, 1.01, 13.234], [2.967, 1.622, 5.918], [2.766, 3.223, 5.607], [8.082, 9.222, 8.885], [2.188, 3.916, 7.976], [7.856, 8.168, 10.161], [1.723, 1.917, 13.077], [8.873, 7.211, 5.359], [7.969, 4.474, 8.353], [9.904, 9.843, 5.347], [2.728, 4.519, 6.56], [6.58, 3.6, 11.93], [0.227, 0.651, 5.888], [0.451, 7.987, 6.728], [4.494, 1.259, 5.424], [1.906, 6.123, 15.107], [9.457, 9.799, 9.628], [8.117, 4.603, 9.965], [2.789, 8.314, 9.33], [1.459, 1.666, 9.714], [3.747, 8.589, 14.425], [8.563, 2.838, 5.965], [2.92, 1.062, 12.406], [8.208, 5.837, 5.935], [6.931, 1.681, 10.221], [2.876, 1.287, 7.512], [5.518, 1.215, 12.422], [8.455, 3.114, 7.579], [5.592, 3.574, 5.831], [1.093, 5.858, 12.449], [9.53, 8.482, 6.174], [0.432, 0.506, 7.504], [6.58, 5.996, 5.888], [1.726, 0.815, 5.226], [1.823, 7.614, 10.434], [4.114, 5.325, 6.822], [0.811, 6.047, 8.515], [7.326, 1.817, 5.55], [9.129, 8.869, 10.962], [4.186, 9.429, 11.979], [4.263, 0.505, 11.674], [3.436, 8.325, 12.902], [1.43, 6.865, 7.263], [6.789, 2.017, 11.826], [1.761, 5.754, 6.112], [7.113, 4.962, 11.221], [0.455, 4.079, 9.899], [8.563, 4.352, 5.279], [1.792, 8.418, 12.846], [5.712, 1.647, 7.663], [4.289, 7.884, 9.798], [5.797, 2.002, 6.092], [9.007, 9.958, 12.149], [2.737, 7.598, 7.893], [9.898, 2.016, 5.584], [8.279, 3.072, 21.961], [9.752, 10.071, 23.345], [7.776, 6.164, 17.165], [9.754, 3.071, 23.346], [1.915, 8.321, 22.242], [2.306, 7.808, 19.97], [0.548, 4.819, 23.713], [3.028, 6.571, 21.958], [9.981, 8.539, 19.78], [5.749, 6.573, 21.764], [8.607, 1.322, 23.774], [3.356, 4.821, 23.772], [8.277, 6.574, 21.962], [1.996, 2.87, 14.331], [3.719, 6.296, 19.562], [2.489, 3.214, 19.479], [0.548, 8.322, 23.716], [4.652, 9.664, 18.93], [5.748, 10.071, 21.765], [0.178, 10.422, 19.708], [1.831, 5.088, 20.173], [7.439, 6.666, 19.16], [0.502, 3.07, 21.758], [5.796, 1.321, 23.721], [3.03, 3.071, 21.957], [8.608, 8.323, 23.774], [4.502, 3.07, 23.348], [0.556, 3.374, 18.64], [7.165, 1.322, 22.249], [3.355, 1.322, 23.771], [7.247, 4.309, 15.024], [0.003, 1.286, 16.375], [7.167, 4.822, 22.248], [1.798, 1.299, 20.11], [0.53, 6.918, 19.517], [6.492, 10.038, 19.328], [0.499, 10.07, 21.759], [5.886, 3.432, 17.619], [0.5, 6.572, 21.759], [8.608, 4.824, 23.773], [6.191, 5.03, 16.6], [7.163, 8.323, 22.251], [1.917, 4.82, 22.242], [4.143, 1.893, 19.369], [0.957, 4.653, 14.057], [9.685, 5.461, 16.952], [8.704, 3.595, 17.604], [4.499, 10.071, 23.349], [6.035, 8.57, 15.838], [4.206, 4.394, 19.982], [2.84, 5.47, 17.938], [5.734, 3.095, 19.574], [1.916, 1.322, 22.242], [9.753, 6.572, 23.345], [6.952, 8.274, 20.265], [5.797, 4.82, 23.718], [3.719, 0.012, 16.401], [4.5, 6.57, 23.348], [5.751, 3.07, 21.764], [3.209, 0.381, 18.302], [8.744, 9.723, 15.587], [9.668, 3.757, 13.592], [3.355, 8.321, 23.77], [0.51, 4.108, 16.119], [0.547, 1.322, 23.713], [9.411, 1.38, 19.514], [9.55, 5.964, 14.925], [6.854, 1.432, 20.083], [9.163, 3.368, 19.462], [3.027, 10.072, 21.958], [8.276, 10.072, 21.961], [5.795, 8.321, 23.723], [3.35, 7.854, 16.962], [2.522, 2.333, 17.543], [3.893, 6.85, 12.375], [8.203, 1.857, 15.815], [0.35, 6.966, 17.488], [6.866, 0.341, 17.415], [7.665, 8.558, 18.131], [1.387, 10.047, 18.178], [4.586, 5.628, 15.705], [3.078, 6.198, 16.35], [7.428, 9.356, 16.594], [9.416, 5.611, 19.225], [8.46, 4.968, 13.92], [4.232, 6.38, 10.714], [7.274, 4.552, 20.039], [0.583, 9.235, 15.951], [4.352, 8.954, 15.999], [5.548, 6.311, 18.564], [0.871, 2.611, 16.969], [7.866, 5.738, 12.45], [8.025, 1.638, 12.863], [5.833, 5.755, 10.673]]}, "structure_after_r2SCAN": {"cell_angstrom": [10.5, 10.5, 29.0], "elements": "O O O Si O Si Si Si Si O O O Si O O Si O O Si O Si O O Si O Si O Si O Si O O O O O Si O O Si O Si O O O O O O Si O O O O O O O Si O Si Si Si Si O Si O O O O O Si O O O O Hf O Hf Hf O O O O O O O O O Hf Hf O O O Hf O Hf O O O O Hf O Hf O O O Hf O Hf Hf O O O O Hf Hf Hf O Hf Hf O Hf O O O Hf Hf Hf O O O Hf O Hf O O O O O O O O Hf O O O O O O Sr O O O O O Ge Ge O Ge Ge O Sr Ge O Ge O O O", "tags": "1010011110010111110000110000100011111101010100100001000111101011010101002212212212222111212111222221221121112122122111121111221212211121211112221111111111111111111111", "positions_angstrom": [[3.05, 5.235, 10.065], [8.64, 5.703, 7.506], [2.32, 9.833, 9.147], [5.654, 4.928, 6.696], [6.681, 10.021, 8.806], [5.949, 0.936, 9.13], [0.598, 2.67, 10.608], [1.107, 7.352, 11.844], [1.696, 4.871, 9.203], [6.353, 4.644, 8.143], [8.553, 8.902, 7.388], [1.439, 3.043, 11.939], [1.719, 0.686, 8.487], [9.745, 1.903, 11.014], [10.082, 7.754, 11.555], [9.457, 1.013, 12.342], [4.562, 0.773, 10.015], [0.349, 1.018, 13.228], [2.967, 1.622, 5.918], [2.766, 3.223, 5.607], [8.082, 9.222, 8.885], [2.188, 3.916, 7.976], [7.877, 8.17, 10.163], [1.761, 1.901, 13.051], [8.873, 7.211, 5.359], [7.969, 4.474, 8.353], [9.904, 9.843, 5.347], [2.728, 4.519, 6.56], [6.584, 3.593, 11.925], [0.227, 0.651, 5.888], [0.451, 7.987, 6.728], [4.494, 1.259, 5.424], [2.212, 6.105, 14.975], [9.455, 9.815, 9.616], [8.132, 4.576, 9.959], [2.823, 8.32, 9.32], [1.454, 1.659, 9.713], [3.903, 8.746, 14.323], [8.563, 2.838, 5.965], [2.917, 1.015, 12.357], [8.208, 5.837, 5.935], [6.948, 1.674, 10.217], [2.876, 1.287, 7.512], [5.518, 1.194, 12.392], [8.455, 3.114, 7.579], [5.592, 3.574, 5.831], [1.142, 5.86, 12.39], [9.53, 8.482, 6.174], [0.432, 0.506, 7.504], [6.58, 5.996, 5.888], [1.726, 0.815, 5.226], [1.866, 7.64, 10.435], [4.114, 5.325, 6.822], [0.811, 6.047, 8.515], [7.326, 1.817, 5.55], [9.148, 8.884, 10.954], [4.186, 9.414, 11.841], [4.269, 0.502, 11.619], [3.499, 8.345, 12.851], [1.43, 6.865, 7.263], [6.793, 2.01, 11.821], [1.761, 5.754, 6.112], [7.155, 4.946, 11.229], [0.47, 4.087, 9.906], [8.563, 4.352, 5.279], [1.852, 8.408, 12.863], [5.712, 1.647, 7.663], [4.328, 7.853, 9.745], [5.797, 2.002, 6.092], [9.01, 9.977, 12.129], [2.737, 7.598, 7.893], [9.898, 2.016, 5.584], [8.717, 3.196, 21.865], [10.191, 10.195, 23.249], [8.121, 6.247, 17.089], [10.193, 3.195, 23.249], [2.354, 8.445, 22.146], [2.695, 7.938, 19.886], [0.987, 4.943, 23.617], [3.467, 6.695, 21.862], [10.376, 8.659, 19.671], [6.188, 6.697, 21.668], [9.046, 1.446, 23.678], [3.794, 4.945, 23.676], [8.715, 6.698, 21.865], [2.115, 2.832, 14.296], [4.087, 6.409, 19.483], [2.891, 3.335, 19.375], [0.986, 8.446, 23.62], [5.029, 9.774, 18.874], [6.187, 10.195, 21.668], [0.599, 10.536, 19.627], [2.245, 5.222, 20.081], [7.814, 6.786, 19.067], [0.94, 3.194, 21.661], [6.235, 1.444, 23.624], [3.469, 3.195, 21.861], [9.046, 8.447, 23.678], [4.941, 3.194, 23.252], [0.937, 3.494, 18.594], [7.604, 1.446, 22.153], [3.793, 1.446, 23.675], [7.473, 4.411, 15.008], [0.285, 1.362, 16.4], [7.606, 4.946, 22.151], [2.221, 1.406, 20.014], [0.922, 7.045, 19.402], [6.88, 10.153, 19.229], [0.938, 10.194, 21.662], [6.243, 3.564, 17.535], [0.938, 6.696, 21.663], [9.047, 4.948, 23.677], [6.452, 5.203, 16.572], [7.602, 8.446, 22.155], [2.356, 4.943, 22.146], [4.542, 2.032, 19.242], [1.141, 4.665, 14.014], [10.015, 5.553, 16.901], [9.077, 3.68, 17.586], [4.938, 10.194, 23.252], [6.301, 8.677, 15.682], [4.611, 4.519, 19.89], [3.185, 5.595, 17.851], [6.131, 3.214, 19.487], [2.355, 1.445, 22.145], [10.191, 6.696, 23.249], [7.398, 8.405, 20.161], [6.235, 4.944, 23.622], [4.113, 0.145, 16.316], [4.938, 6.694, 23.252], [6.19, 3.194, 21.667], [3.604, 0.498, 18.211], [8.994, 9.864, 15.44], [9.825, 3.72, 13.605], [3.793, 8.445, 23.674], [0.802, 4.174, 16.075], [0.986, 1.446, 23.617], [9.818, 1.474, 19.477], [9.832, 5.971, 14.829], [7.266, 1.561, 19.974], [9.554, 3.467, 19.432], [3.466, 10.195, 21.862], [8.715, 10.196, 21.865], [6.234, 8.445, 23.627], [3.606, 7.974, 16.827], [2.87, 2.442, 17.447], [3.944, 6.861, 12.348], [8.483, 2.008, 15.803], [0.702, 7.071, 17.369], [7.168, 0.454, 17.316], [7.975, 8.659, 17.978], [1.788, 10.154, 18.083], [4.886, 5.8, 15.604], [3.352, 6.303, 16.24], [7.686, 9.473, 16.452], [9.808, 5.742, 19.137], [8.668, 4.996, 13.873], [4.272, 6.374, 10.692], [7.676, 4.684, 19.958], [0.827, 9.391, 15.906], [4.618, 9.06, 15.866], [5.913, 6.432, 18.466], [1.194, 2.689, 16.932], [7.991, 5.702, 12.413], [8.031, 1.645, 12.856], [5.878, 5.761, 10.699]]}, "run_times": ["melt and quench of 2 cells with the learned potential PET-MAD, 64 runs (166 atoms): 2,012 to 7,295 s each on 4 vCPUs (AMD EPYC, Intel Xeon).", "r²SCAN relaxation, 128 runs (166 atoms): 103 to 1,021 s each on 16 vCPUs (AMD EPYC, Intel Xeon).", "HSE06 single point, 4 runs (166 atoms): 735 to 802 s each on 16 vCPUs (AMD EPYC, Intel Xeon)."]}